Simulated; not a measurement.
{"property": "formation energy and charge levels of a defect in a 2D semiconductor or insulator", "host": "monolayer ZrS₂ (1T)", "formula": "ZrS2", "defect": "Ge on a site of S", "symbol": "Ge_S", "series": ["Atoms on a site of S, in monolayer ZrS₂, with what is put in changing", "Monolayers with Ge on the site of an anion, with the host changing"], "method": "Plane-wave PAW DFT in our DFT code, on a free-standing monolayer that repeats only in its plane, with no symmetry and no vibrations. r²SCAN+rVV10 made 82 rough relaxations in a cell of 36 sites at one k-point, from different sites, remade bonds, random moves and net spins, and from the lowest neutral shapes among 120 relaxations in a learned potential. The search had no starts from the learned potential PET-MAD. In 3,051 other cases its starts gave a neutral form over 0.1 eV (4% of a typical gap) below the other first starts' in 1.0%, and such a form of another defect in 2.4%. That test covered only neutral states. r²SCAN+rVV10 relaxed the lowest few at each charge in the main cell of 108 sites at Γ, and HSE06, which has no dispersion here, relaxed the lowest few of those, and each charge's shape at the next. r²SCAN+rVV10 also tried HSE06's lowest. rev-vdW-DF2 relaxed only r²SCAN+rVV10's lowest, or failing that HSE06's. Each of these three functionals has its own lattice, which is held. Forces were brought under 0.025 eV/Å. The charges from −2 to +2 were tried. The screened hybrid is a single point on HSE06's structure. It is r²SCAN with a share of exact exchange that follows the sheet's calculated screening, from 9% at short range to 100% at long range. Spin–orbit coupling is only in the values that name it, which are single points with any moment along the normal. Each listed charge's lowest state in the main cell was tested by our DFT code's search for lower electronic states. A charged cell is corrected to a lone defect by our own form of the dielectric-slab correction (after Komsa and others, Phys. Rev. X 4, 031044), with r²SCAN+rVV10's static polarisabilities and the far atoms' potentials.", "lab_check_and_known_error": "This kind missed its lab check for levels, sites and ionisation energies, and passed it for the type of doping. The levels were measured by tunnelling in Mo and W dichalcogenides on substrates, while these sheets are free, and are themselves uncertain by 0.1 to 0.35 eV. With spin–orbit shifts added, HSE06's one-electron levels missed 21 measured depths by 0.30 eV on average (14% of the gap, against a mark of 10%), mostly by being shallower, and ordered 87% of clearly different pairs rightly. Its charge transition levels missed 12 by 0.29 eV (15%), the screened hybrid's by 0.27 (14%), and both ordered only 55% rightly. HSE06 had the measured type of doping in 24 of 26 cases, and the site, shape or spin in 10 of 14, some of them measured on thicker crystals, and two hosts' ionisation energies missed by 3% on average. Before doubtful measurements were set aside those were 25 of 29, 10 of 15 and, for three hosts, 6%. No formation energy was checked against a measurement. In r²SCAN+rVV10, and mostly in Mo and W dichalcogenides, a cell about twice as large moved formation energies and levels by 0.02 eV on average (under 1% of the mean energy or gap), though a shallow carrier's can move by 0.2. In that functional VASP repeated 49 formation energies to 0.02 eV on average (0.7% of their mean size), and 99 levels to under 0.01 eV (0.3% of the gap). In 59 cases from across this kind, a search with three times the starts found an HSE06 state that was over 0.1 eV lower (4% of a typical gap) at 10 of 195 charges, by up to 0.85 eV, though at none in a Mo or W dichalcogenide.", "definitions": "A defect counts as named while its guests stay near their sites and no other atom leaves its own by most of a bond. Other defects of the same atoms, such as swaps, weren't searched in full. Charge transition levels are thermodynamic, between the lowest shapes and spins found at each charge, and include the weakly screened energy of charging a sheet in vacuum. Of the band gaps, only the screened hybrid's and G₀W₀'s have that energy too, so a level just beyond another method's edge (a negative depth) can be inside a free sheet's gap. The screened hybrid's depths can be a few tenths of an eV too large, as its gap is mostly wider than G₀W₀'s and lacks spin–orbit coupling. A substrate or a dielectric would narrow the gap, and make donors and acceptors shallower. A carrier spreads over the cell if its mean weight on the outer half of the atoms is over 60% of that on all. A charge that is only such a carrier isn't counted, and a method that doesn't hold a charge has no value for its levels. A defect that is positive at mid-gap acts as a donor, and one that is negative as an acceptor, while a neutral one may still be a deep trap. There two charges are given where a level lies within 0.1 eV, and a neutral defect's spread carrier counts as given up. The screening length is 2π times the in-plane polarisability. One-electron levels are Kohn–Sham eigenvalues above that method's valence band, aligned by the far atoms with no charge correction. They're among the ten bands on either side of the last filled one, less those that spread over the cell. Without spin or spin–orbit coupling each holds two electrons. HSE06's solid reservoirs have r²SCAN+rVV10's cells, which are scaled to its own minimum unless they hold layers, chains or molecules. In a limit that is rich in one of the host's elements, the monolayer sets the other's, and no further compound is considered. A method in which the monolayer is unstable against its elements has no such limits. Heights count from the bent sheet, and nearest atoms are in Å from the defect's middle, with z along the normal. Moments are Hirshfeld's. A small v is a vacancy.", "notes": ["Ge_S(0) has a spin that may depend on the cell and its k-point, since carriers spread over the cell.", "The charge +3 wasn't tried, and may be stable too.", "In HSE06 the charge -1 is stable over less than 0.15 eV, which is within the method's error.", "In HSE06 the charge -2 is stable over less than 0.15 eV, which is within the method's error."], "host_values": {"lattice_constants_Å": {"HSE06": [3.678], "r²SCAN+rVV10": [3.678], "rev-vdW-DF2": [3.664]}, "bonds_in_HSE06_Å": {"Zr–S": [2.56]}, "band_gap_eV": {"HSE06": 2.05, "screened hybrid": 2.86, "r²SCAN+rVV10": 1.54, "rev-vdW-DF2": 1.14, "r²SCAN+rVV10 with spin–orbit coupling": 1.49, "G₀W₀ from r²SCAN, on HSE06's structure": 2.77}, "valence_band_from_the_vacuum_eV": {"HSE06": -7.11, "screened hybrid": -7.51, "r²SCAN+rVV10": -6.8, "rev-vdW-DF2": -6.59, "r²SCAN+rVV10 with spin–orbit coupling": -6.76}, "static_screening_length_in_r²SCAN+rVV10_Å": 122.3, "carriers_trapped_by_the_perfect_sheet": {"about": "In the same cells and methods, the sheet with no defect was searched for a pair of holes or of electrons that traps itself, from joined atoms and broken bonds, and in HSE06 for a single carrier, from a few distortions. A positive depth means that they are lower trapped than in the band, and a negative one that the state is metastable. No barrier to trapping was calculated, and none of this was checked against a measurement.", "states": [{"carriers": "two holes", "structure_in_HSE06": "Of the host's atoms, these have drawn together: S–S from 3.68 to 2.08 Å. Of the host's atoms, these have drawn apart: S–Zr from 2.56 to 3.67 Å (×2). The sheet bends by 0.3 Å across the cell.", "transition": "(+2/0)", "above_the_valence_band_eV": {"HSE06": -0.04, "screened hybrid": 0.24, "r²SCAN+rVV10": -0.44}}]}, "formation_energy_eV_per_formula_unit": {"HSE06": -5.29, "r²SCAN+rVV10": -5.19, "rev-vdW-DF2": -4.7}}, "formation_energy_when_neutral_eV": {"caution": "Some of these results are doubtful; see the notes after them.", "from diamond-structure Ge and α-S": {"HSE06": 4.43, "r²SCAN+rVV10": 4.28, "rev-vdW-DF2": 3.46}, "on the two limits": "They are lower bounds, since a guest's own compounds with the host's elements may form first, which can raise them by several eV.", "Zr-rich, with Ge from diamond-structure Ge": {"HSE06": 1.78, "r²SCAN+rVV10": 1.68, "rev-vdW-DF2": 1.11}, "S-rich, with Ge from diamond-structure Ge": {"HSE06": 4.43, "r²SCAN+rVV10": 4.28, "rev-vdW-DF2": 3.46}, "notes_on_the_results": {"caution": ["A carrier spreads over the cell, so this value depends on the cell's size. In r²SCAN+rVV10 it moves by +0.17 eV from Γ to the zone's boundary."]}}, "charge_with_the_Fermi_level_at_mid_gap": {"HSE06": "+2", "screened hybrid": "+2", "r²SCAN+rVV10": "+2", "rev-vdW-DF2": "+2 or +1"}, "charges_stable_within_the_gap": {"HSE06": [2, 1, 0, -1, -2], "screened hybrid": [2, 1, -1, -2]}, "charge_transition_levels": [{"transition": "(+2/+1)", "caution": "Some of these results are doubtful; see the notes after them.", "from_the_vacuum_eV": {"HSE06": -5.59, "screened hybrid": -5.6, "r²SCAN+rVV10": -5.76, "rev-vdW-DF2": -5.95, "r²SCAN+rVV10 with spin–orbit coupling": -5.76}, "above_the_valence_band_eV": {"HSE06": 1.52, "screened hybrid": 1.91, "r²SCAN+rVV10": 1.04, "rev-vdW-DF2": 0.65, "r²SCAN+rVV10 with spin–orbit coupling": 1.0}, "below_the_conduction_band_eV": {"HSE06": 0.54, "screened hybrid": 0.95, "r²SCAN+rVV10": 0.5, "rev-vdW-DF2": 0.49, "r²SCAN+rVV10 with spin–orbit coupling": 0.5}, "notes_on_the_results": {"caution": ["A carrier spreads over the cell, so this is a shallow, band-like level whose depth is mostly set by the cell's size, above all in the screened hybrid. In r²SCAN+rVV10 it moves by +0.06 eV from Γ to the zone's boundary."]}}, {"transition": "(+1/0)", "caution": "Some of these results are doubtful; see the notes after them.", "from_the_vacuum_eV": {"HSE06": -5.29, "screened hybrid": -5.29, "r²SCAN+rVV10": -5.46, "rev-vdW-DF2": -5.65, "r²SCAN+rVV10 with spin–orbit coupling": -5.46}, "above_the_valence_band_eV": {"HSE06": 1.82, "screened hybrid": 2.22, "r²SCAN+rVV10": 1.34, "rev-vdW-DF2": 0.95, "r²SCAN+rVV10 with spin–orbit coupling": 1.3}, "below_the_conduction_band_eV": {"HSE06": 0.24, "screened hybrid": 0.64, "r²SCAN+rVV10": 0.2, "rev-vdW-DF2": 0.19, "r²SCAN+rVV10 with spin–orbit coupling": 0.2}, "notes_on_the_results": {"caution": ["A carrier spreads over the cell, so this is a shallow, band-like level whose depth is mostly set by the cell's size, above all in the screened hybrid. In r²SCAN+rVV10 it moves by +0.00 eV from Γ to the zone's boundary. In the screened hybrid the charge 0 is never the lowest (negative U)."]}}, {"transition": "(0/-1)", "caution": "Some of these results are doubtful; see the notes after them.", "from_the_vacuum_eV": {"HSE06": -5.23, "screened hybrid": -5.52, "r²SCAN+rVV10": -5.15, "rev-vdW-DF2": -4.82, "r²SCAN+rVV10 with spin–orbit coupling": -5.16}, "above_the_valence_band_eV": {"HSE06": 1.88, "screened hybrid": 1.99, "r²SCAN+rVV10": 1.65, "rev-vdW-DF2": 1.78, "r²SCAN+rVV10 with spin–orbit coupling": 1.6}, "below_the_conduction_band_eV": {"HSE06": 0.18, "screened hybrid": 0.87, "r²SCAN+rVV10": -0.11, "rev-vdW-DF2": -0.64, "r²SCAN+rVV10 with spin–orbit coupling": -0.11}, "notes_on_the_results": {"caution": ["A carrier spreads over the cell at one of the two charges, so this value depends on the cell's size. In r²SCAN+rVV10 it moves by -0.20 eV from Γ to the zone's boundary. In the screened hybrid the charge 0 is never the lowest (negative U)."]}}, {"transition": "(-1/-2)", "from_the_vacuum_eV": {"HSE06": -5.08, "screened hybrid": -5.12, "r²SCAN+rVV10": -5.12, "rev-vdW-DF2": -5.23, "r²SCAN+rVV10 with spin–orbit coupling": -5.12}, "above_the_valence_band_eV": {"HSE06": 2.03, "screened hybrid": 2.39, "r²SCAN+rVV10": 1.68, "rev-vdW-DF2": 1.37, "r²SCAN+rVV10 with spin–orbit coupling": 1.64}, "below_the_conduction_band_eV": {"HSE06": 0.03, "screened hybrid": 0.47, "r²SCAN+rVV10": -0.15, "rev-vdW-DF2": -0.23, "r²SCAN+rVV10 with spin–orbit coupling": -0.15}}, {"transition": "(+1/-1)", "caution": "Some of these results are doubtful; see the notes after them.", "from_the_vacuum_eV": {"HSE06": -5.26, "screened hybrid": -5.4, "r²SCAN+rVV10": -5.31, "rev-vdW-DF2": -5.23, "r²SCAN+rVV10 with spin–orbit coupling": -5.31}, "above_the_valence_band_eV": {"HSE06": 1.85, "screened hybrid": 2.1, "r²SCAN+rVV10": 1.49, "rev-vdW-DF2": 1.36, "r²SCAN+rVV10 with spin–orbit coupling": 1.45}, "below_the_conduction_band_eV": {"HSE06": 0.21, "screened hybrid": 0.75, "r²SCAN+rVV10": 0.04, "rev-vdW-DF2": -0.23, "r²SCAN+rVV10 with spin–orbit coupling": 0.05}, "notes_on_the_results": {"caution": ["A carrier spreads over the cell at one of the two charges, so this value depends on the cell's size. In r²SCAN+rVV10 it moves by -0.10 eV from Γ to the zone's boundary."]}}], "agreement_of_the_methods": "HSE06, r²SCAN+rVV10 and rev-vdW-DF2 agree on the sign of the formation energy from the elements, and span 0.97 eV, or 22% of the largest. HSE06, screened hybrid, r²SCAN+rVV10 and rev-vdW-DF2 agree on its charge at mid-gap, though a level lies close to there. From the vacuum, the 4 functionals' (+2/+1) levels span 0.36 eV, or 18% of HSE06's gap. From the vacuum, the 4 functionals' (+1/0) levels span 0.36 eV, or 18% of HSE06's gap. From the vacuum, the 4 functionals' (0/-1) levels span 0.70 eV, or 34% of HSE06's gap. From the vacuum, the 4 functionals' (-1/-2) levels span 0.15 eV, or 7% of HSE06's gap. From the vacuum, the 4 functionals' (+1/-1) levels span 0.17 eV, or 8% of HSE06's gap.", "states": [{"charge": 2, "method": "HSE06", "net_spin_μB": 0, "structure": "One Ge lies 0.82 Å beyond the sheet's outer plane of atoms, bridging two atoms, with 2 S at 2.44 Å and 2 Zr at 3.23 Å. A site of S is empty, and around it Zr–Zr is 3.84 and 4.03 (×2) Å, against 3.68 Å in the perfect sheet. The sheet bends by 0.4 Å across the cell.", "Bader_charges_e": ["Ge +0.39"], "one_electron_levels_in_the_gap_eV": {"HSE06": ["0.84: filled, 39% on Ge, 34% on Zr, 28% on S"], "r²SCAN+rVV10 with spin–orbit coupling": ["0.66 (×2): filled"]}, "charge_correction_eV": 1.83, "nearest_atoms": ["Ge 0.66 -0.38 1.89", "S 1.13 -2.63 1.07", "S 2.84 0.33 1.07", "Zr -0.64 -1.85 -0.67", "Zr 1.29 1.48 -0.67", "Zr -2.74 1.58 -0.49", "S -2.32 -2.64 1.08", "S 1.13 3.33 1.08", "S -2.46 3.43 1.18", "S -4.20 0.42 1.18", "Zr 3.08 -1.78 -0.48", "S -0.72 2.49 -1.75", "S -2.52 -0.62 -1.75", "S 1.26 -0.72 -1.95"], "next_states_found": [{"higher_by_eV": {"HSE06": 0.01}, "net_spin_μB": 0, "structure": "One Ge lies 0.77 Å beyond the sheet's outer plane of atoms, bridging two atoms, with 2 S at 2.43 Å and 1 Zr at 2.89 Å. A site of S is empty, and around it Zr–Zr is 4.00 (×2) and 4.06 Å, against 3.68 Å in the perfect sheet. The sheet bends by 0.5 Å across the cell."}]}, {"charge": 1, "method": "HSE06", "net_spin_μB": 1, "structure": "One Ge lies 0.80 Å beyond the sheet's outer plane of atoms, bridging two atoms, with 2 S at 2.44 Å and 2 Zr at 3.20 Å. A site of S is empty, and around it Zr–Zr is 3.83 and 4.03 (×2) Å, against 3.68 Å in the perfect sheet. The sheet bends by 0.4 Å across the cell.", "Bader_charges_e": ["Ge +0.35"], "electrons_spread_over_the_cell": 1, "one_electron_levels_in_the_gap_eV": {"HSE06": ["0.78: up, filled, 39% on Ge, 33% on Zr, 28% on S", "0.79: down, filled, 40% on Ge, 32% on Zr, 27% on S"], "r²SCAN+rVV10 with spin–orbit coupling": ["0.62 (×2): filled"]}, "charge_correction_eV": 0.5, "nearest_atoms": ["Ge 0.66 -0.38 1.91", "S 1.15 -2.64 1.13", "S 2.86 0.33 1.13", "Zr -0.62 -1.85 -0.62", "Zr 1.29 1.47 -0.62", "Zr -2.74 1.58 -0.45", "S -2.32 -2.65 1.12", "S 1.14 3.34 1.12", "S -2.46 3.44 1.21", "S -4.21 0.42 1.21", "Zr 3.09 -1.78 -0.43", "S -2.50 -0.62 -1.71", "S -0.72 2.48 -1.72", "S 1.26 -0.73 -1.91"], "next_states_found": [{"higher_by_eV": {"HSE06": 0.01}, "net_spin_μB": 1, "structure": "One Ge lies 0.77 Å beyond the sheet's outer plane of atoms, bridging two atoms, with 2 S at 2.43 Å and 1 Zr at 2.88 Å. A site of S is empty, and around it Zr–Zr is 4.00 (×2) and 4.08 Å, against 3.68 Å in the perfect sheet. The sheet bends by 0.4 Å across the cell."}]}, {"charge": 0, "method": "HSE06", "net_spin_μB": 2, "structure": "One Ge lies 0.79 Å beyond the sheet's outer plane of atoms, bridging two atoms, with 2 S at 2.44 Å and 2 Zr at 3.18 Å. A site of S is empty, and around it Zr–Zr is 3.84 and 4.04 (×2) Å, against 3.68 Å in the perfect sheet. The sheet bends by 0.3 Å across the cell.", "largest_moments_μB": ["Zr 0.07", "Zr 0.07", "Zr 0.06", "Zr 0.06", "Zr 0.06", "Zr 0.06", "Zr 0.06"], "Bader_charges_e": ["Ge +0.32"], "electrons_spread_over_the_cell": 2, "one_electron_levels_in_the_gap_eV": {"HSE06": ["0.74: up, filled, 40% on Ge, 33% on Zr, 28% on S", "0.75: down, filled, 41% on Ge, 32% on Zr, 27% on S"], "r²SCAN+rVV10 with spin–orbit coupling": ["0.58 (×2): filled"]}, "nearest_atoms": ["Ge 0.00 0.76 1.93", "S 1.72 2.31 1.16", "S -1.72 2.31 1.16", "Zr -1.92 0.39 -0.58", "Zr 1.92 0.39 -0.58", "Zr 0.00 -3.17 -0.43", "S 3.47 -0.69 1.14", "S -3.47 -0.69 1.15", "S 1.74 -3.87 1.23", "S -1.75 -3.87 1.23", "Zr 0.00 3.56 -0.39", "S 1.79 -1.86 -1.69", "S -1.79 -1.86 -1.69", "S 0.00 1.45 -1.88"], "next_states_found": [{"higher_by_eV": {"HSE06": 0.14}, "net_spin_μB": 2, "structure": "One Ge lies 0.48 Å outwards from a site of S, with 3 Zr at 2.80 and 2.99 (×2) Å."}]}, {"charge": -1, "method": "HSE06", "net_spin_μB": 1, "structure": "One Ge lies 0.32 Å outwards and 0.05 Å sideways from a site of S, with 3 Zr at 2.60 and 2.77 (×2) Å.", "largest_moments_μB": ["Ge 0.51", "Zr 0.20"], "Bader_charges_e": ["Ge -0.79"], "one_electron_levels_in_the_gap_eV": {"HSE06": ["0.70: up, filled, 42% on Ge, 33% on S, 25% on Zr", "0.77: up, filled, 40% on Ge, 30% on S, 30% on Zr", "0.87: up, filled, 36% on Ge, 34% on Zr, 30% on S", "0.97: down, filled, 39% on Ge, 33% on Zr, 28% on S", "1.05: down, filled, 36% on Ge, 36% on Zr, 28% on S", "1.96: down, empty, 47% on Zr, 29% on S, 24% on Ge"], "r²SCAN+rVV10 with spin–orbit coupling": ["0.50: filled", "0.64: filled", "0.74: filled", "0.80: filled", "0.87: filled", "1.38: empty"]}, "charge_correction_eV": 0.43, "nearest_atoms": ["Ge 0.00 0.00 1.75", "Zr 0.00 -2.07 0.17", "Zr -1.83 0.98 -0.09", "Zr 1.83 0.98 -0.09", "S -1.84 -1.17 -1.40", "S 1.83 -1.17 -1.40", "S 1.83 3.10 1.40", "S -1.83 3.10 1.40", "S 0.00 2.10 -1.50", "S 1.90 -3.24 1.51", "S -1.90 -3.24 1.51", "S 3.72 -0.02 1.41", "S -3.72 -0.02 1.41"]}, {"charge": -2, "method": "HSE06", "net_spin_μB": 0, "structure": "One Ge lies 0.29 Å outwards from a site of S, with 3 Zr at 2.60 Å.", "Bader_charges_e": ["Ge -1.05"], "one_electron_levels_in_the_gap_eV": {"HSE06": ["0.98: filled, 37% on Zr, 36% on Ge, 27% on S", "1.05 (×2): filled, 38% on Ge, 37% on Zr, 25% on S"], "r²SCAN+rVV10 with spin–orbit coupling": ["0.79 (×2): filled", "0.88 (×2): filled", "0.91 (×2): filled"]}, "charge_correction_eV": 1.77, "nearest_atoms": ["Ge 0.00 0.00 1.83", "Zr 1.77 1.02 0.22", "Zr 0.00 -2.03 0.21", "Zr -1.76 1.02 0.21", "S 1.86 -1.07 -1.29", "S 0.01 2.13 -1.30", "S -1.84 -1.07 -1.30", "S 1.90 -3.25 1.56", "S 3.77 -0.01 1.56", "S -1.87 3.27 1.54", "S -3.76 -0.01 1.54", "S 1.87 3.27 1.55", "S -1.89 -3.25 1.54"]}], "lowest_neutral_shapes_of_the_search": [{"method": "r²SCAN+rVV10, roughly, in the small cell", "above_the_lowest_eV": 0.0, "net_spin_μB": 2, "structure": "One Ge lies 0.77 Å beyond the sheet's outer plane of atoms, bridging two atoms, with 2 S at 2.43 and 2.45 Å and 2 Zr at 3.14 and 3.16 Å. A site of S is empty, and around it Zr–Zr is 3.85 and 4.04 (×2) Å, against 3.68 Å in the perfect sheet."}, {"method": "r²SCAN+rVV10, roughly, in the small cell", "above_the_lowest_eV": 0.03, "net_spin_μB": 0, "structure": "One Ge lies 0.54 Å outwards and 1.16 Å sideways from a site of S, with 1 S at 2.40 Å and 2 Zr at 2.85 and 2.92 Å. From it, that site's other neighbours are 1 Zr at 4.06 Å."}, {"method": "r²SCAN+rVV10, roughly, in the small cell", "above_the_lowest_eV": 0.08, "net_spin_μB": 0, "structure": "One Ge lies 0.28 Å outwards and 0.41 Å sideways from a site of S, with 1 S at 2.35 Å and 3 Zr at 2.75, 2.80 and 2.92 Å. Of the host's atoms, these have drawn apart: S–Zr from 2.57 to 3.63 Å. The sheet bends by 0.2 Å across the cell."}, {"method": "r²SCAN+rVV10, roughly, in the small cell", "above_the_lowest_eV": 0.08, "net_spin_μB": 0, "structure": "One Ge lies 0.78 Å beyond the sheet's outer plane of atoms, bridging two atoms, with 2 S at 2.42 Å and 1 Zr at 2.85 Å. A site of S is empty, and around it Zr–Zr is 3.98 (×2) and 4.06 Å, against 3.68 Å in the perfect sheet. The sheet bends by 0.2 Å across the cell."}], "run_times": ["r²SCAN+rVV10 single point in our DFT code (36 atoms): 11 s on 4 vCPUs (AMD EPYC).", "r²SCAN+rVV10 rough relaxations of the search, up to eight in turn, in our DFT code, 17 runs (36 atoms): 35 to 693 s each on 4 vCPUs (AMD EPYC 9755).", "relaxations with a learned potential, and not DFT (36 atoms): 2 s on one shared H100.", "r²SCAN+rVV10 single point in our DFT code, 7 runs (108 atoms): 29 to 157 s each on 16 vCPUs (AMD EPYC, AMD EPYC 9755, Intel Xeon 6975P-C).", "r²SCAN+rVV10 relaxation in our DFT code, 13 runs (108 atoms): 113 to 628 s each on 16 vCPUs (AMD EPYC 9755, Intel Xeon 6975P-C).", "HSE06 single point in our DFT code (108 atoms): 15 s on one H200.", "HSE06 relaxation in our DFT code, 11 runs (108 atoms): 12 to 22 s each on one H100.", "HSE06 search for a lower electronic state in our DFT code, 7 runs (108 atoms): 35 to 52 s each on one H100.", "r²SCAN+rVV10 search for a lower electronic state in our DFT code, 8 runs (108 atoms): 273 to 1,046 s each on 16 vCPUs (AMD EPYC 9755, Intel Xeon 6975P-C, Intel Xeon Platinum 8488C).", "screened hybrid single point in our DFT code (108 atoms): 24 s on one H100.", "screened hybrid single point with a search for a lower electronic state in our DFT code, 5 runs (108 atoms): 43 to 132 s each on one H100.", "rev-vdW-DF2 single point in our DFT code (108 atoms): 21 s on 16 vCPUs (AMD EPYC).", "rev-vdW-DF2 relaxation with a search for a lower electronic state in our DFT code, 5 runs (108 atoms): 112 to 256 s each on 16 vCPUs (AMD EPYC 9755, Intel Xeon 6975P-C).", "r²SCAN+rVV10 spin–orbit single point in our DFT code (108 atoms): 16 s on one H200.", "r²SCAN+rVV10 spin–orbit single point with a search for a lower electronic state in our DFT code, 5 runs (108 atoms): 18 to 38 s each on one H100."]}